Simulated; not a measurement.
{"formula": "Ba3Si4P6", "space_group": "P2_1/m", "property": "large polarons", "method": {"name": "r²SCAN, by Fröhlich's model and Feynman's solution of it, from the band masses, the Born charges and the vibrations at Γ", "program": "dft", "known_error": "In our tests on six simple semiconductors and halides, the electrons' coupling lay within 20% of the value that follows from measurements in five (listed by Devreese, arXiv:cond-mat/0004497) and was half of it in CuCl (whose measured phonon we took from memory), and holes, edges of d or f bands and compounds of Pb, Bi or Po weren't tested."}, "notes": ["Masses are in electron masses, at the polar phonons' energy from each band edge, and α is the Fröhlich coupling. The model leaves out short-range forces, which can trap a carrier whatever its α.", "Here k is in the reciprocal vectors of the cell that is given."], "caution": "Some of these results are doubtful; see the notes after them.", "structure": {"cell": {"a": 7.548, "b": 7.334, "c": 11.597, "beta": 99.36}, "sites": [["Ba", "2e", 0.0016, 0.25, 0.0062], ["Ba", "2e", 0.4124, 0.25, 0.6481], ["Ba", "2e", 0.9083, 0.25, 0.6371], ["Si", "2e", 0.3228, 0.25, 0.2974], ["Si", "2e", 0.8261, 0.25, 0.2974], ["Si", "4f", 0.4773, 0.5785, 0.9097], ["P", "2e", 0.1036, 0.25, 0.413], ["P", "2e", 0.6031, 0.25, 0.4133], ["P", "4f", 0.2024, 0.5022, 0.8178], ["P", "4f", 0.2936, 0.0023, 0.1822]], "relaxed_in": "r²SCAN", "starting_structure": "a measured one from the Crystallography Open Database"}, "values": {"electron_frohlich_coupling": null, "electron_polaron_binding_meV": null, "electron_polaron_mass_m_e": null, "hole_frohlich_coupling": null, "hole_polaron_binding_meV": null, "hole_polaron_mass_m_e": null, "mean_longitudinal_polar_phonon_meV": null}, "ground_state": {"method": "r²SCAN", "program": "dft", "energy_above_hull_meV_per_atom": 0, "magnetic_order": "none"}, "notes_on_the_results": {"notes": ["A polar vibration is so soft that the coupling depends on small errors in the forces. The lowest polar one lies at 21 cm⁻¹, and its kinetic energy is 59% P and 32% Ba. Adding (2.5 meV)² to the square of each vibration's energy changes the coupling by more than our limit of 8%.", "ε∞ is 8.60 and ε₀ is too large to be sure of, and 1/ε∞ − 1/ε₀, as a mean over directions, is 0.0825. The longitudinal polar modes that screen most lie between 4 and 58 meV. One mean stands for them only roughly. Of all this, only ε∞ counts as a value.", "Electrons, at the zone-boundary point k = (0, 0, 0.5): the conductivity mass is 0.42, and α uses ⟨√m⟩² = 0.57. Summed over the polar modes, α is 2.36, and with a mean phonon of 13 meV the length √(ħ/2mω) is 22.9 Å. The polaron is bound by 31.0 meV, and its mass is 0.80. With the band's anisotropy, the coupling is taken to add to the polaron's mass as α = 3.05 would in a round band. By direction and band, the masses run from about 0.18 to 1.5 or more, so one mass stands for them only roughly. None of these numbers for the electrons counts as a value, since they rest on that soft vibration.", "Holes, at the zone-boundary point k = (0, 0, 0.5): the conductivity mass is 0.50, and α uses ⟨√m⟩² = 0.50. Summed over the polar modes, α is 2.10, and with a mean phonon of 13 meV the length √(ħ/2mω) is 24.2 Å. The polaron is bound by 28.1 meV, and its mass is 0.75. None of these numbers for the holes counts as a value, since they rest on that soft vibration.", "With so narrow a calculated gap, ε∞ and a light band's mass can be far off, and the polarons' values with them.", "The remaining notes are on the crystal's structure and ground state.", "At its size, the gap in r²SCAN is typically 20 to 40% too narrow, by our tests, and can be under half the real one."]}, "run_times": {"this_property": ["r²SCAN DFPT Γ-point phonons, permittivity and Born charges with their ground state (26 atoms, 60 k-points, further k-points of its own for the field's response): 5.7 min on 16 vCPUs (AMD EPYC).", "r²SCAN DFPT Γ-point phonons with their ground state (26 atoms, 224 k-points): 13 s on one H100 GPU.", "r²SCAN single point with band energies (26 atoms, 36 k-points, bands at 105 k-points): 17 s on 16 vCPUs (AMD EPYC).", "Together these used 96 vCPU-minutes and 13 s of an H100."]}}